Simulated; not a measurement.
{"property": "adsorption energy", "adsorbate": "AlCl3", "adsorbate_name": "aluminium trichloride", "adsorbate_formula": "AlCl3", "surface": "bare Cu(110)", "series": ["Adsorption of the methylaluminium chlorides on bare Cu(110), changing the number of Cl", "Adsorption of compounds of Al on bare Cu(110), changing the ligands", "Adsorption of AlCl3 on bare Cu, changing the face"], "definition": "The energy of the slab with one adsorbate, less those of the relaxed clean slab and the free adsorbate, so that a negative one means binding. It has no zero-point, thermal or spin–orbit term.", "method": "Plane-wave PAW DFT, with a dipole correction and Gaussian smearing of 0.2 eV, extrapolated to none. r²SCAN+rVV10 relaxed the slabs at a cutoff of 570 eV with a shifted 2×2 mesh, and their energies are single points with a shifted 4×4 mesh. rev-vdW-DF2 and vdW-DF2 each relaxed the lowest structure and its references again, with no search of its own (so a looser form may be lower in it) and with the slab scaled to its own lattice, at 510 eV (570 for vdW-DF2). The free adsorbate is in a box, at Γ with 0.01 eV of smearing. The DFT code's cutoffs are the middle of a smooth edge, and its single points have its search for lower electronic states. The slab's runs have no spin.", "slab": "The slab was cut from the bulk crystal, with 6 atomic layers. The lowest 2 are held at the bulk's places. Its cell has 72 Cu, and one adsorbate on one side, which is 0.93 per nm².", "search": "The learned potential PET-MAD with D3 and another learned potential proposed poses from 208 starts and 48 further moves. DFT took a few steps in 10 trials, and went on to relax 3. The search was for the whole molecule, and didn't look for its reactions, whose products may lie much lower. Starts were put in contact, so a barrier may lie between the gas and a structure here.", "known_errors": "Against 16 measured energies of NH₃ and small organic molecules on Cu, Ag, Au and Pt, r²SCAN+rVV10 failed our check. It missed them by 0.22 eV on average (31% of their mean), always binding too strongly, and changes between like cases by 0.22 eV (42%). The other methods' errors in the energies were 11% in rev-vdW-DF2, 34% in vdW-DF2 and 55% in RPBE (4 cases). None of those adsorbates had Al or Cl. Against the RPA on its own structures, on Cu, Ru, Mo and TiN, r²SCAN+rVV10 bound molecules more strongly by 0.42 eV on average (44%, in 38 cases), and atoms and radicals by 0.45 eV (12%, in 17). rev-vdW-DF2 did so by 21% and 13%. In 70 random cases, two searches that were at least as thorough as this one differed by over 0.05 eV in five (by up to 1.2 eV, or about 50%), and in a sixth only one of them found a minimum with the molecule whole. So a lower structure is missed in a few per cent or more. In 25 cases, 1.3 to 2 times the area moved the energy by 0.02 eV on average (1%), and 0.19 at most. On ten metallic faces two more held layers moved CO's and O's energies by 0.06 eV on average (2%), and by 0.13 at most.", "notes": ["The energies count from a single molecule, but its vapour can be largely dimers or larger clusters, from which it would bind less strongly."], "adsorption_energy_eV": {"r²SCAN+rVV10": -2.53, "rev-vdW-DF2": -2.02, "vdW-DF2": -1.09}, "agreement": "The 3 functionals agree on the sign. They span 1.44 eV, or 57% of r²SCAN+rVV10's value.", "the_same_from_half_of_Al2Cl6_eV": {"r²SCAN+rVV10": -1.82, "rev-vdW-DF2": -1.39, "vdW-DF2": -0.6}, "log10_of_the_desorption_rate_per_s": {"about": "Only an estimate, which takes the binding energy for the barrier. Its prefactor of 1e16 per second is assumed, and could be off by two or three powers of ten. Each 0.1 eV of error in the energy is about another, and r²SCAN+rVV10 mostly binds too strongly, so the true rate is probably higher, and may lie outside the range. A reaction may come first.", "150 °C": {"r²SCAN+rVV10": -14, "range_over_the_functionals": [-14, 3]}, "300 °C": {"r²SCAN+rVV10": -6, "range_over_the_functionals": [-6, 6]}}, "in_r²SCAN+rVV10": {"geometry": {"about": "A bond here is a distance within 0.4 Å of the sum of two covalent radii, or 0.3 Å with H.", "binding": "Its Al is bonded to 5 Cu of the surface; 1 of its Cl is bonded to 2 Cu of the surface; 2 of its Cl are each bonded to 1 Cu of the surface.", "bonds_to_the_surface": {"adsorbate Al (which had bonds to 3 Cl) to surface Cu": {"ang": [2.48, 2.52, 2.59, 2.7, 2.9], "bond_index_ICOBI": [0.19, 0.3, 0.16, 0.13, 0.12]}, "adsorbate Cl (which had bonds to 1 Al) to surface Cu": {"ang": [2.35, 2.42, 2.42, 2.72], "bond_index_ICOBI": [0.13, 0.12, 0.12, 0.07]}}, "height_of_its_lowest_Al_over_the_outermost_Cu_ang": 1.42, "its_most_changed_bonds_free_and_adsorbed_ang": {"Al–Cl": [[2.066, 2.304], [2.066, 2.204], [2.066, 2.203]]}, "angles_free_and_adsorbed_deg": {"at its bonded Al": [[120.0, 120.0, 120.0], [100.6, 101.1, 110.7]]}, "largest_move_in_the_slab_but_for_H_ang": {"Cu": 0.13}, "shortest_distance_to_its_periodic_images_ang": 6.64}, "parts_of_the_energy_eV": {"straining_the_slab": 0.11, "straining_the_adsorbate": 1.82, "joining_the_two_in_those_shapes": -4.46}, "rVV10's_term_within_the_whole_eV": -0.51, "bader_charges_e": {"net_on_the_adsorbate's_atoms": -0.09, "at_its_closest_bonds_before_and_after": {"adsorbate Al (which had bonds to 3 Cl)": [2.44, 2.16], "adsorbate Cl (which had bonds to 1 Al)": [-0.81, -0.72], "surface Cu": [0.0, -0.01]}}, "dipole_of_the_free_adsorbate_debye": 0.0, "work_function_clean_and_covered_eV": [4.53, 4.84], "d_band_centre_of_the_clean_site_from_the_fermi_level_eV": {"Cu": -2.44}, "vibrations": {"about": "Harmonic and unscaled. The slab is fixed but for atoms bonded to the adsorbate (unless 6.5 or more times as heavy as their partner), so some modes are partly the slab's. The zero-point change is with all of it fixed. The adsorbed list has only modes with over 12% of their kinetic energy on the adsorbate. Modes against the surface are rough, and those under 100 cm⁻¹ aren't listed.", "free_per_cm": [626, 624, 385, 200, 146, 145], "adsorbed_per_cm": [450, 398, 325, 237, 206, 192, 177, 167, 157, 156, 138, 135, 128, 116, 112, 106, 102], "change_of_zero_point_energy_on_adsorption_eV": 0.0}, "other_relaxed_structures": [{"binding": "Its Al is bonded to 5 Cu of the surface; 2 of its Cl are each bonded to 1 Cu of the surface; 1 of its Cl is bonded to 2 Cu of the surface.", "closest_bonds": ["adsorbate Al (which had bonds to 3 Cl) to surface Cu, 2.50 Å", "adsorbate Al (which had bonds to 3 Cl) to surface Cu, 2.54 Å"], "energy_from_the_same_zero_eV": -2.53}, {"binding": "Its Al is bonded to 4 Cu of the surface; 2 of its Cl are each bonded to 1 Cu of the surface; 1 of its Cl is bonded to 2 Cu of the surface. Within the slab 16 Cu–Cu bonds opened and 14 Cu–Cu bonds formed.", "closest_bonds": ["adsorbate Al (which had bonds to 3 Cl) to surface Cu, 2.45 Å", "adsorbate Cl (which had bonds to 1 Al) to surface Cu, 2.29 Å"], "energy_from_the_same_zero_eV": -2.14}], "structure": {"about": "In Å, from the slab's nearest atom, with z along the outward normal.", "cell_ang": [[10.07, 0.0, 0.0], [0.0, 10.681, 0.0], [0.0, 0.0, 27.0]], "adsorbate": ["Al -0.95 -1.76 1.46", "Cl -0.43 -3.65 2.48", "Cl 0.78 -0.41 2.18", "Cl -2.67 -0.80 2.44"], "nearest_atoms_of_the_slab": ["Cu 0.00 0.00 0.00", "Cu -0.04 -3.77 0.10", "Cu -2.58 -0.09 0.13", "Cu -1.28 -1.89 -1.03", "Cu 2.48 -0.10 0.08", "Cu -2.56 -3.69 0.02", "Cu 1.22 -1.92 -1.11", "Cu -5.09 -0.11 0.03", "Cu 2.50 -3.71 0.02", "Cu -3.82 -1.90 -1.12"]}}, "as_the_other_functionals_relaxed_it": {"rev-vdW-DF2": {"lattice_longer_by_percent": 1.3, "binding": "Its Al is bonded to 5 Cu of the surface; 3 of its Cl are each bonded to 1 Cu of the surface.", "bond_from_its_Al_to_Cu_ang": 2.54}, "vdW-DF2": {"lattice_longer_by_percent": 5.4, "binding": "Its Al is bonded to 1 Cu of the surface; 2 of its Cl are each bonded to 1 Cu of the surface.", "bond_from_its_Al_to_Cu_ang": 2.44}}, "orbital_levels_from_the_vacuum_eV": {"about": "An empty level within 1.2 eV of the vacuum is left out.", "r²SCAN+rVV10": {"free_adsorbate": {"highest_filled": -8.32, "lowest_empty": -1.8}}}, "runs_below": "They are those on the slab with its adsorbate, and any that ran out of memory. The references' had like inputs, and are left out with their warnings. The first steps were stopped after six on purpose, which the DFT code can call a failure.", "run_times": ["relaxations with a learned potential, and not DFT (76 atoms): 30 s on one shared H100.", "search for poses with the learned potential PET-MAD-S 1.6.0 and D3 (76 atoms): 596 s on 16 vCPUs (Intel Xeon).", "r²SCAN+rVV10 first steps from several poses in the DFT code, 3 runs (76 atoms): 320 to 915 s each on 8 vCPUs (AMD EPYC).", "r²SCAN+rVV10 relaxation (76 atoms): 79 s on 8 vCPUs (AMD EPYC).", "r²SCAN+rVV10 forces at displaced structures, for vibrations, in the DFT code (76 atoms): 10,557 s on 8 vCPUs (Intel Xeon).", "r²SCAN+rVV10 single point, 3 runs (76 atoms): 246 to 810 s each on 16 vCPUs (AMD EPYC, Intel Xeon).", "rev-vdW-DF2 relaxation (76 atoms): 205 s on 8 vCPUs (AMD EPYC).", "rev-vdW-DF2 single point (76 atoms): 76 s on 16 vCPUs (AMD EPYC).", "vdW-DF2 relaxation (76 atoms): 855 s on 8 vCPUs (AMD EPYC).", "vdW-DF2 single point (76 atoms): 107 s on 16 vCPUs (AMD EPYC)."]}